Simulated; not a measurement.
{"formula": "MnFe3Al2", "space_group": "Cmmm", "property": "optical response and colour of a metal", "method": {"name": "r²SCAN", "program": "dft", "known_error": "In our tests on 21 metals, its reflectance near 633 nm missed the measured one by 4 percentage points in the median, but by 19 to 28 in copper, TiN and AuAl₂, and in an earlier test by 38 in VN."}, "notes": ["The spectrum is that of independent particles, without local fields or spin–orbit coupling. The free electrons' damping isn't calculated, but taken as 0.1 eV. The transitions between bands are smeared by 0.1 eV, and their lifetimes, which would smooth peaks and dips, are left out.", "A reflectance is a flat surface's at normal incidence, and the colour is that of its mirror reflection in daylight. They and ε are means over polarisations. The film is free-standing and has that mean ε, and the sunlight is AM1.5G. The sphere is far smaller than the wavelength, and a value for a range is a mean over photon energy.", "These are the figures of the magnetic order that is given, and can change much with that order. The plasma energy and colour can be far off if the moments are false.", "The lowest plasmon is taken as the first energy at which ε₁ rises through zero with an ε₂ under 2, or under 5 if that zero is sharp. The strongest peak of energy loss can lie far higher. Over 8 eV ε₁ often grazes zero, so the plasmon can be many eV wide, and another zero could have counted. Its energy hasn't been tested against measurement.", "The remaining notes are on the crystal's structure and ground state.", "r²SCAN puts the magnetic metals Cr, Fe and Co too low in energy beside many of their compounds, so one that has been made can seem unstable, most of all where that element is among its competing phases.", "r²SCAN can give a metal moments that are too large, or that the real one lacks, and can choose the wrong order."], "caution": "The crystal's structure or ground state is in some doubt; see the notes after the results.", "values": {"unscreened_plasma_energy_of_free_electrons_eV": 3.9, "least_unscreened_plasma_energy_over_polarisations_eV": 3.43, "polarisation_of_plasmon_and_onset": "along c", "lowest_plasmon_eV": 18.66, "interband_onset_eV": null, "reflectance_percent": {"450 nm": 49, "550 nm": 56, "633 nm": 59, "650 nm": 59}, "permittivity_at_633_nm": {"ε1": -5.0, "ε2": 20}, "interband_ε2": {"0.5 eV": 75, "0.75 eV": 56, "1 eV": 43, "1.25 eV": 36, "1.5 eV": 28, "2 eV": 19, "3 eV": 12, "5 eV": 8.1}, "plasmonic_quality_−ε1/ε2_at_633_nm": 0.25, "colour_CIELAB": {"L*": 80, "a*": 0, "b*": 6, "C*": 6}, "sunlight_absorbed_by_an_opaque_piece_percent": 39, "daylight_through_a_10_nm_film_percent": 26, "width_of_hyperbolic_range_eV": 0.0, "absorption_of_a_small_sphere_in_water_um2_per_um3": {"400 to 700 nm": 18, "700 to 1350 nm": 4.6}, "mean_interband_ε2_from_800_to_2500_nm": 46}, "structure": {"cell": {"a": 3.451, "b": 11.605, "c": 3.796}, "sites": [["Mn", "2a", 0, 0, 0], ["Fe", "2c", 0.5, 0, 0.5], ["Fe", "4j", 0, 0.1669, 0.5], ["Al", "4i", 0, 0.3385, 0]], "relaxed_in": "r²SCAN", "starting_structure": "a calculated one from the Alexandria database"}, "ground_state": {"method": "r²SCAN", "program": "dft", "energy_above_hull_meV_per_atom": 66, "magnetic_order": "ferromagnetic"}, "notes_on_the_results": {"notes": ["The free electrons' plasma energy is 3.90 eV (3.9 along a, 3.4 along b and 4.3 along c). The plasmon is given for light polarised along c, where the crystal conducts best. With the transitions between bands, the lowest plasmon lies at 18.66 eV, where that polarisation's ε₁ rises through zero and ε₂, with the free electrons' part, is 0.61.", "For light polarised along c, the ε₂ of the transitions between bands is already over 1 at 0.3 eV, the lowest energy that is looked at, so no onset is given. A clear window, in which it stays under 1 just above the plasmon, is looked for only where the plasmon lies under 5 eV.", "At 633 nm, depending on the polarisation, it reflects 56% along a, 63% along b and 57% along c, a contrast of 7 points.", "The absorption of a small sphere of it in water has no strong, clear peak between 0.5 and 5 eV, but rises to 57 μm² per μm³ by 5 eV. The sphere's plasmon needs ε₁ near −3.5 and a small ε₂.", "From 4.12 eV to 5.55 eV, ε₁ is negative for one polarisation and positive for another, and that is the widest of several such stretches. But to count as hyperbolic it has to be larger in size than ε₂ in both, and no such range is 0.05 eV wide. Within that stretch it comes nearest at 4.68 eV, where ε is −1.4 + 9.0i along a, 1.2 + 7.3i along b and −0.81 + 8.5i along c.", "The remaining notes are on the crystal's structure and ground state.", "The crystal's relaxation moved far from the starting structure."]}, "run_times": {"this_property": ["r²SCAN single point with independent-particle optics (6 atoms, 1,200 k-points, 45 empty bands, spin-polarised): 41 min on 4 vCPUs (AMD EPYC)."]}}